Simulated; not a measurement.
{"formula": "Na3CeSc3Se8", "space_group": "R-3m", "property": "orbital make-up of the electronic states", "method": {"name": "r²SCAN+rVV10, with Löwdin's projections of the states", "program": "our DFT code", "known_error": "In our tests on 61 crystals, our DFT code and VASP agreed within 0.05 eV on a centre and 1 point on a share nine times in ten, but another choice of orbitals often changes a share by 10 to 60% of itself, and typically moves a centre by 0.1 eV, or by 0.3 for an early metal's d and 0.7 for a metal's p."}, "notes": ["Our DFT code projects the states on free atoms' orbitals, made orthogonal by Löwdin's method, and our own script averages over energy, so counts and shares are approximate.", "A shell's centre is the mean energy of the middle 80% of its filled states, over all its element's atoms, and its marks are the means around their 10% and 90% points. Its count includes its share of the bonds, so a formally empty shell has one too.", "The shares of the highest filled and the lowest empty state are means over any states that are degenerate with them. Those within 0.3 eV can differ, since a flatter band nearby can outweigh that state.", "The rest of the states lies in shells that aren't named, such as most elements' outer s, or in no orbital, as between the atoms. Most metals' empty p shells aren't projected on, so their neighbours' counts and shares take in part of that weight.", "The d shells of Ce and Sc are wide enough to take in part of the neighbours' states, so their weight in the filled states can be too high.", "These states are calculated without spin–orbit coupling, which would split Ce 4f and Se 4p.", "The remaining notes are on the crystal's structure and ground state.", "r²SCAN leaves the 4f electron of trivalent Ce at the Fermi level, which can make an insulator a metal. A partly filled 4f shell has several states in r²SCAN, and a calculation can end in one that is up to 0.1 eV per atom above the lowest."], "caution": "The crystal's structure or ground state is in some doubt; see the notes after the results.", "values": {"filled_shells": {"Ce 5d": {"electrons_per_atom": 2.2, "centre_eV": null, "lower_mark_eV": null, "upper_mark_eV": -1.1}, "Ce 4f": {"electrons_per_atom": 1.0, "centre_eV": -0.62, "lower_mark_eV": -1.9, "upper_mark_eV": -0.2}, "Sc 3d": {"electrons_per_atom": 1.6, "centre_eV": null, "lower_mark_eV": null, "upper_mark_eV": -1.0}, "Se 4p": {"electrons_per_atom": 4.8, "centre_eV": -1.77, "lower_mark_eV": -3.1, "upper_mark_eV": -0.6}}, "shares_within_0.3_eV_of_the_valence_band_top_percent": {"Se 4p": 78, "Ce 4f": 17, "Sc 3d": 2, "Ce 5d": 1, "the rest": 2}, "shares_within_0.3_eV_of_the_conduction_band_bottom_percent": {"Ce 4f": 95, "Sc 3d": 3, "Se 4p": 2, "the rest": 1}, "shares_of_the_highest_filled_state_percent": {"Se 4p": 76, "Ce 4f": 22, "the rest": 1}, "shares_of_the_lowest_empty_state_percent": {"Ce 4f": 98, "Sc 3d": 1}}, "structure": {"cell": {"a": 7.909, "c": 20.458}, "sites": [["Na", "9d", 0.5, 0, 0.5], ["Ce", "3a", 0, 0, 0], ["Sc", "9e", 0.5, 0, 0], ["Se", "6c", 0, 0, 0.2596], ["Se", "18h", 0.1595, 0.8405, 0.5914]], "relaxed_in": "r²SCAN+rVV10", "starting_structure": "a calculated one from the Alexandria database"}, "ground_state": {"method": "r²SCAN+rVV10", "program": "our DFT code", "energy_above_hull_meV_per_atom": 46, "magnetic_order": "none"}, "notes_on_the_results": {"notes": ["Part of Ce 5d lies far down, among the s bands, which pull its lower mark down to −11.7 eV, and can pull its centre too, which comes out at −3.14 eV, so neither is given as a value.", "Part of Sc 3d lies far down, among the s bands, which pull its lower mark down to −7.6 eV, and can pull its centre too, which comes out at −2.03 eV, so neither is given as a value.", "Energies are from the valence-band top, and states are counted down to −12 eV, or −17 for Ce 5d, Sc 3d and Se 4p. A shell may have gaps between its marks, so its centre is a mean and needn't be a level. Weight in a distant band can pull a mark far out, and the centre too.", "The remaining notes are on the crystal's structure and ground state.", "At its size, the gap in r²SCAN+rVV10 is typically 20 to 40% too narrow, by our tests, and can be under half the real one.", "Its Ce comes out tetravalent, with no moment, which is doubtful in a compound without N, O, F or Cl: in our tests Ce was trivalent in all 30 such compounds that had a gap and a measured structure, though most of their formulas ask for that. So the real crystal, if it exists, may have moments on Ce, and then a narrower gap or none, whatever the method's usual error."]}, "run_times": {"this_property": ["Our DFT code, r²SCAN+rVV10 single point with density of states (15 atoms, 4×4×4 k-mesh, 9×9×9 k-mesh for the density of states): 26 s on 16 vCPUs (Intel Xeon)."]}}